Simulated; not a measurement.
{"film": "amorphous In–Ga–Zn oxide (In:Ga:Zn = 1:2:1)", "defect": "one added H", "method": "Plane-wave PAW DFT in VASP 6.6.1, with the potentials In_d, Ga_d_GW, Zn, O and H, at 450 eV, in a periodic amorphous cell of about 72 metal atoms, made self-consistent at the one k-point (¼, ¼, ¼). Each run begins with a rough one in PBEsol, which in a charged cell gives a BRMIX warning, as it starts from neutral atoms. Every run is a single point at a structure that r²SCAN relaxed in our DFT code, in a cell that a learned potential had quenched. A defect's structure is a minimum from a search about one site. It needn't be the lowest there, nor its charge the stable one. The cell has one defect for about 100 O, and a uniform background cancels any charge. Its O are matched to the perfect film's by the least movement, which also names any vacant site, and a distance from the defect is from the nearest of that site and its H. r²SCAN and LAK are meta-GGAs, and HSE06 is a screened hybrid. A shift is a core electron's binding energy, as XPS sees it, less its element's mean in the perfect cell. An initial-state shift has no hole, and is that of the depth of r²SCAN's 1s level, for the metals too. A shift with the hole comes from the cost in total energy of taking an electron from one atom's O 1s, In 3d, Ga 2p or Zn 2p shell and out of the cell, while the valence electrons relax, without spin, and the atoms and the other core electrons are held. That cost less the 1s level's depth is set against its mean over eight O, or two atoms of that metal, drawn at random from the perfect cell, and the difference is added to the initial-state shift. A defect's cell is aligned with the perfect one on the levels of the half of the atoms that lie furthest from the defect. The atoms described are any hydroxyl's O, the nearest metal to any H on metal and, where electrons are trapped, the nearby metal or pair of metals whose spheres gain most s electrons in r²SCAN. Beside an H, those must also match the metals that hold the electrons in our DFT code. If that leaves no O or no metal, the most changed one is added, which is that within 4 Å whose 1s level the defect moves most, up or down. In, Ga and Zn count as bonded to O within 2.65, 2.35 and 2.5 Å, and to H within 2.45, 2.2 and 2.25, and H to O within 1.3.", "film's_making": "The film is modelled by 8 cubic, periodic and stoichiometric cells of 171 atoms, with no surface and no hydrogen of their own. A learned potential cooled each from a melt, at 10 K/ps from 1,900 to 700 K, at no pressure. r²SCAN relaxed the cells to zero pressure, though a cube keeps a shear stress of about 1 GPa, and aged them: it put a vacancy (neutral, and +2) or a proton at each O, or a hydride beside each metal atom, relaxed, undid that and relaxed again, and kept any form that was over 0.04 eV lower with no O–O or metal–metal bond. A wider search can still find lower ones. A sputtered or ALD film isn't made so, and its structure may differ.", "known_errors": "An initial-state shift can have the wrong sign beside a defect: in our first 450 or so defects, r²SCAN's hole added 0.4 to 1.0 eV at a hydroxyl, and took 0.3 to 1.0 eV from a metal with trapped electrons, 0.2 ± 0.1 from a hydride's metal and 0.1 ± 0.2 from an O beside a vacancy. Beside a charged defect that was alone, with no free carriers, the shifts would be roughly 0.2 eV higher for each positive charge and lower for each negative one, which can be 100% of them, and that isn't added. The few drawn atoms leave the zero of the shifts with a hole unsure by about 0.04 eV, or 8% of a shift of 0.5 eV. In five defects' cells, a cutoff of 600 eV or four k-points moved r²SCAN's shifts by at most 0.01 eV, or 2% of their mean size. Between gases, such shifts were within about 5% of those of PySCF with all electrons, though each metal had only two or three gases. No larger cell was tried, and no second code has repeated a film.", "lab_check": "Against hydroxyls' measured O 1s shifts in eight crystalline hydroxides and oxyhydroxides, r²SCAN's were 14% (0.16 eV) off on average, mostly too small, which passes our bar of 25%. LAK's and HSE06's were 12% off. In amorphous InGaZnO₄, ZnGa₂O₄ and ZnAl₂O₄, seven separations of O 1s from a metal's line, less the same in that metal's own oxide, were 92% (0.23 eV) off in r²SCAN, which misses that bar, though the sources themselves scatter by 0.1 to 0.3 eV. The shifts of metal–metal bonds in GaSe and InSe had the right sign and were 33% too small, but are too few for a test. No shift at a vacancy or a hydride was checked.", "series": "XPS shifts: added H atoms in amorphous In–Ga–Zn oxide (In:Ga:Zn = 1:2:1)", "cell": {"name": "cell 5, site 161", "atoms_with_no_defect": "In18 Ga36 Zn18 O99", "side_Å": 13.03, "film's_density_g/cm³": 5.66}, "charge": "−1", "hydrogen_is": "H on metal", "atoms_within_4_Å_of_the_defect_or_described_below,_by_their_numbers_in_this_cell,_xyz_in_Å": "H 171: 0.00 0.00 0.00; Ga 31: -0.40 -0.89 1.21; O 143: -0.36 -1.70 -1.92; Zn 67: 2.05 1.18 -1.07; O 112: 1.55 2.00 0.68; O 109: 2.59 -0.63 -0.32; O 153: -2.13 -0.37 1.63; Ga 50: -0.68 -0.02 -2.67; O 77: 0.83 -0.63 2.58; O 161: -0.32 -2.72 0.81; O 119: 0.88 0.97 -2.58; Zn 64: 1.62 -1.86 -1.53; O 117: -1.41 2.55 0.05; In 16: 2.34 0.48 1.83; Ga 51: 0.28 3.18 0.12; Zn 55: -2.82 1.42 1.09; O 97: -2.33 0.70 -2.54; In 11: -1.79 -3.12 -0.71", "about_this_form": ["This form came from a search for H on metal, which usually isn't the lowest at this charge: in r²SCAN a hydroxyl beside a metal–metal bond is often lower.", "The film doesn't go back once this defect is undone, so its changes include a lasting rearrangement."], "atoms": [{"line": "O 1s of atom 117", "is": "the most changed O within 4 Å", "neighbours_(and_how_many_O_each_metal_has)": "Ga at 1.81 Å (4 O), Zn at 2.08 Å (5 O), In at 2.14 Å (5 O)", "from_the_defect_Å": 2.91, "in_the_perfect_film": "Ga at 1.83 Å (4 O), Zn at 1.96 Å (4 O), In at 2.16 Å (5 O)", "moved_from_there_Å": 0.17, "initial-state_shift_in_r²SCAN_eV": -0.11, "of_which_the_change_from_the_perfect_film_eV": -0.33, "shift_with_the_hole_eV": {"r²SCAN": -0.23, "LAK": -0.2, "HSE06": -0.23}}, {"line": "Ga 2p of atom 31", "is": "the nearest metal to an H on metal", "neighbours": "O at 1.85, 1.86 and 1.87 Å; H at 1.56 Å; nearest metal In at 3.12 Å", "from_the_defect_Å": 1.56, "in_the_perfect_film": "O at 1.81, 1.83, 1.84 and 1.91 Å; nearest metal Ga at 3.12 Å", "moved_from_there_Å": 1.27, "initial-state_shift_in_r²SCAN_eV": -0.46, "of_which_the_change_from_the_perfect_film_eV": -0.34, "shift_with_the_hole_eV": {"r²SCAN": -0.59, "LAK": -0.62, "HSE06": -0.64}}], "other_atoms_within_4_Å": {"columns": "the atom (and its neighbours), its distance from the defect in Å, its initial-state shift in r²SCAN, and the change in that from the perfect film, in eV", "rows": ["O 143 (InGaZn2) 2.59 -0.21 -0.10", "Zn 67 (4 O) 2.60 -0.29 -0.08", "O 112 (InGaZn) 2.62 -0.46 -0.07", "O 109 (InGaZn2) 2.68 -0.06 -0.16", "O 153 (Ga2Zn) 2.71 -0.28 -0.15", "Ga 50 (4 O) 2.75 -0.19 -0.03", "O 77 (InGaZn) 2.78 -0.14 -0.15", "O 161 (InGa2) 2.86 -0.18 -0.10", "O 119 (InGaZn) 2.90 -0.01 -0.12", "Zn 64 (4 O) 2.90 -0.19 0.07", "In 16 (5 O) 3.01 0.33 -0.12", "Ga 51 (4 O) 3.19 -0.04 -0.14", "Zn 55 (5 O, was 4 O) 3.34 0.39 -0.21", "O 97 (In2Ga) 3.52 -0.23 0.05", "In 11 (6 O, was 7 O) 3.67 -0.16 -0.10"]}, "initial-state_shifts_in_r²SCAN_of_the_cell's_99_O": {"mean_change_from_the_perfect_film_of_the_9_within_4_Å_eV": -0.13, "greatest_eV": {"here": 0.88, "at_the_same_sites_in_the_perfect_film": 1.03}, "number_over_+0.8_eV": {"here": 2, "at_the_same_sites_in_the_perfect_film": 4}}, "rough_addition_to_the_shifts_beside_the_defect_if_it_were_alone,_with_no_background_or_free_carriers,_as_a_point_charge_in_the_film's_calculated_static_permittivity_eV": -0.21, "mean_seconds_for_one_hole_on_16_vCPUs,_with_the_last_two_starting_from_r²SCAN's_orbitals": {"the start in PBEsol": 332, "r²SCAN": 540, "LAK": 594, "HSE06": 3579}, "run_times": ["r²SCAN ground state, with core levels and field gradients, in VASP, 2 runs (171 to 172 atoms): 551 to 645 s each on 16 vCPUs (AMD EPYC).", "single points with a core hole in r²SCAN, then LAK, then HSE06, in VASP, 2 runs (172 atoms): 4,684 to 5,411 s each on 16 vCPUs (AMD EPYC).", "LAK ground state, with core levels and field gradients, in VASP (172 atoms): 620 s on 16 vCPUs (Intel Xeon).", "HSE06 ground state, with core levels and field gradients, in VASP (172 atoms): 4,577 s on 16 vCPUs (AMD EPYC)."]}